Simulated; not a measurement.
{"formula": "Ta6PtSn", "space_group": "Pm-3", "property": "optical response and colour of a metal", "method": {"name": "r²SCAN", "program": "dft", "known_error": "In our tests on 21 metals, its reflectance near 633 nm missed the measured one by 4 percentage points in the median, but by 19 to 28 in copper, TiN and AuAl₂, and in an earlier test by 38 in VN."}, "notes": ["The spectrum is that of independent particles, without local fields or spin–orbit coupling. The free electrons' damping isn't calculated, but taken as 0.1 eV. The transitions between bands are smeared by 0.1 eV, and their lifetimes, which would smooth peaks and dips, are left out.", "A reflectance is a flat surface's at normal incidence, and the colour is that of its mirror reflection in daylight. They and ε are means over polarisations. The film is free-standing and has that mean ε, and the sunlight is AM1.5G. The sphere is far smaller than the wavelength, and a value for a range is a mean over photon energy.", "These are the figures of the magnetic order that is given, and can change much with that order. The plasma energy and colour can be far off if the moments are false.", "The lowest plasmon is taken as the first energy at which ε₁ rises through zero with an ε₂ under 2, or under 5 if that zero is sharp. The strongest peak of energy loss can lie far higher. Over 8 eV ε₁ often grazes zero, so the plasmon can be many eV wide, and another zero could have counted. Its energy hasn't been tested against measurement.", "The remaining notes are on the crystal's structure and ground state.", "r²SCAN puts grey tin, the reference for Sn, about 0.1 eV per atom too far below white tin, the metal (against the real difference in Mehl et al., arXiv:2010.07168). So a metal's formation energy can be about 0.1 eV too high for each Sn atom, as our fit to measured intermetallics also finds, with a wide scatter. That changes its energy above the hull only where elemental Sn is a competing phase."], "caution": "The crystal's structure or ground state is in some doubt; see the notes after the results.", "values": {"unscreened_plasma_energy_of_free_electrons_eV": 2.98, "lowest_plasmon_eV": 20.8, "interband_onset_eV": null, "reflectance_percent": {"450 nm": 54, "550 nm": 63, "633 nm": 65, "650 nm": 64}, "permittivity_at_633_nm": {"ε1": -2.8, "ε2": 38}, "interband_ε2": {"0.5 eV": 87, "0.75 eV": 39, "1 eV": 31, "1.25 eV": 36, "1.5 eV": 39, "2 eV": 37, "3 eV": 18, "5 eV": 12}, "plasmonic_quality_−ε1/ε2_at_633_nm": 0.07, "colour_CIELAB": {"L*": 84, "a*": -1, "b*": 7, "C*": 7}, "sunlight_absorbed_by_an_opaque_piece_percent": 39, "daylight_through_a_10_nm_film_percent": 14, "absorption_of_a_small_sphere_in_water_um2_per_um3": {"400 to 700 nm": 12, "700 to 1350 nm": 3.1}, "mean_interband_ε2_from_800_to_2500_nm": 41}, "structure": {"cell": {"a": 5.229}, "sites": [["Ta", "6f", 0.2463, 0, 0.5], ["Pt", "1a", 0, 0, 0], ["Sn", "1b", 0.5, 0.5, 0.5]], "relaxed_in": "r²SCAN", "starting_structure": "a calculated one from the Open Quantum Materials Database"}, "ground_state": {"method": "r²SCAN", "program": "dft", "energy_above_hull_meV_per_atom": 58, "magnetic_order": "ferromagnetic", "kind_of_order_is_decided_in_this_method": false}, "notes_on_the_results": {"notes": ["The mean ε₁ first rises through zero at 0.84 eV, but with an ε₂ of 36 that is too damped to count as a plasmon. The lowest zero that is sharp, or has little loss, is the plasmon at 20.80 eV.", "Up to 8 eV, the mean ε₂ of the transitions between bands has a local peak of 45 at 1.7 eV. It is already over 1 at 0.3 eV, the lowest energy that is looked at, so no onset is given. A clear window, in which it stays under 1 just above the plasmon, is looked for only where the plasmon lies under 5 eV.", "The absorption of a small sphere of it in water has no strong, clear peak between 0.5 and 5 eV, but rises to 39 μm² per μm³ by 5 eV. The sphere's plasmon needs ε₁ near −3.5 and a small ε₂.", "The remaining notes are on the crystal's structure and ground state.", "The magnetic order is undecided, since the lowest states are too close to rank with confidence. DFT often gives a metal weak moments that the real one lacks, so this one's may not be real.", "The moments vanish in a run with spin–orbit coupling, so the magnetic order that is given may exist only without it."]}, "run_times": {"this_property": ["r²SCAN single point with independent-particle optics (8 atoms, 686 k-points, 136 bands, k·p interpolation between the k-points, spin-polarised): 1.9 min on 4 vCPUs (AMD EPYC)."]}}